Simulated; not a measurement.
{"formula": "BaSnTeO6", "space_group": "P312", "property": "electric field gradients and quadrupole couplings", "method": {"name": "r²SCAN", "program": "dft", "known_error": "In our tests on 74 crystals, 83 quadrupole couplings of various elements lay typically 10% from the measured ones, and within 25% four times in five, though small ones can be far off."}, "notes": ["The gradients are for atoms at rest. Vzz is the tensor's principal value of largest size. A coupling is the size of eQVzz/h, for the isotope's tabulated quadrupole moment Q (Stone, IAEA, INDC(NDS)-0833, 2021).", "Spin–orbit coupling is left out, which can move the gradients at and beside Sn and Te. In our tests it moved some heavy elements' by next to nothing, and Bi's in Bi₂Se₃ by over half.", "The remaining notes are on the crystal's structure and ground state.", "The gap in r²SCAN is typically 20 to 30% too narrow, by our tests."], "structure": {"cell": {"a": 5.352, "c": 5.778}, "sites": [["Ba", "1a", 0, 0, 0], ["Sn", "1d", "1/3", "2/3", 0.5], ["Te", "1f", "2/3", "1/3", 0.5], ["O", "6l", 0.3922, 0.0184, 0.6927]], "relaxed_in": "r²SCAN", "starting_structure": "a calculated one, made by putting other elements into a structure from the Materials Project or the Crystallography Open Database and relaxing it with the learned potential PET-OMat"}, "values": {"sites": {"Ba": {"Vzz_1e21_V_per_m2": -10.8, "asymmetry": 0.0, "isotope": "137Ba", "quadrupole_coupling_size_MHz": 61.4, "highest_NQR_line_MHz": 30.7}, "Sn": {"Vzz_1e21_V_per_m2": 5.18, "asymmetry": 0.0}, "Te": {"Vzz_1e21_V_per_m2": 2.09, "asymmetry": 0.0}, "O": {"Vzz_1e21_V_per_m2": 10.3, "asymmetry": 0.66, "Vzz_axis": "at 17° to its shortest bond (to Te)", "isotope": "17O", "quadrupole_coupling_size_MHz": 6.37, "highest_NQR_line_MHz": 1.78}}}, "ground_state": {"method": "r²SCAN", "program": "dft", "energy_above_hull_meV_per_atom": 0, "magnetic_order": "none"}, "notes_on_the_results": {"notes": ["By Löwdin's projections, O's p orbital along the axis of Vzz holds 1.50 electrons, and the two across it 1.78 each on average. These counts move charge from anions to cations, so they compare only between sites with like neighbours, and to about 0.03 electron. In our tests such counts followed large changes of a gradient, but not always those of about 10%."]}, "run_times": {"this_property": ["r²SCAN single point with electric field gradients (9 atoms, 7×7×7 k-mesh): 12 s on 4 vCPUs (AMD EPYC).", "r²SCAN single point (9 atoms, 7×7×7 k-mesh): 15 s on 4 vCPUs (AMD EPYC).", "Together these used 1.8 vCPU-minutes."]}}